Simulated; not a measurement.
{"formula": "Hg3ZrTe2Br6", "space_group": "C2/m", "property": "relaxed structure and formation energy", "method": {"name": "r²SCAN+rVV10", "program": "dft", "known_error": "On layered crystals in our tests, it missed measured formation enthalpies by 0.08 eV per atom and volumes by 1.9% on average. Its competing phases and elements may have used any of our builds. Put on one zero, their energies agreed within 0.13 meV per atom in nine of ten, but about one magnetic run in fifty ended in another state."}, "notes": ["A learned potential took the relaxation's first steps, and DFT finished it. No distortion of lower symmetry was looked for, except any that an order of spins or orbitals brings, so the crystal may be unstable against one.", "The values with spin–orbit coupling rest on a further run, with no atom moved. All the others leave it out.", "The hull is built from a list of measured and predicted phases of these elements, in the same method. Most of those were relaxed by a learned potential and then loosely by DFT, which in a few left the potential's cell as it was.", "In our tests the cohesive energies of 22 transition metals missed by 0.4 eV per atom on average, and a compound carries its elements' errors in proportion.", "A label such as Hg1 counts that element's sites, in the structure's order.", "Our list of phases has no other structure of this formula, so none was compared.", "The gap of a halide in r²SCAN+rVV10 is typically 25 to 35% too narrow, by our tests."], "structure": {"cell": {"a": 16.645, "b": 7.826, "c": 6.74, "beta": 117.19}, "sites": [["Hg", "2a", 0, 0, 0], ["Hg", "4e", 0.25, 0.25, 0], ["Zr", "2d", 0, 0.5, 0.5], ["Te", "4i", 0.1836, 0, 0.1627], ["Br", "4i", 0.4073, 0, 0.0608], ["Br", "8j", 0.1035, 0.2576, 0.4716]], "relaxed_in": "r²SCAN+rVV10", "before_relaxation": {"source": "a calculated one from the Alexandria database", "space_group": "C2/m", "cell": {"a": 16.332, "b": 7.994, "c": 7.212, "beta": 114.28}, "sites": [["Hg", "2a", 0, 0, 0], ["Hg", "4e", 0.25, 0.25, 0], ["Zr", "2d", 0, 0.5, 0.5], ["Te", "4i", 0.1855, 0, 0.1678], ["Br", "4i", 0.4156, 0, 0.0948], ["Br", "8j", 0.1095, 0.263, 0.4806]]}}, "values": {"formation_energy_eV_per_atom": -0.865, "energy_above_hull_meV_per_atom": 34, "cohesive_energy_eV_per_atom": 2.71, "band_gap_eV": 2.04, "gap_is_direct": false, "least_direct_gap_eV": 2.17, "density_g_per_cm3": 6.07, "volume_Å3_per_atom": 32.54, "magnetic_order": "none", "formation_energy_with_spin_orbit_eV_per_atom": -0.86, "band_gap_with_spin_orbit_eV": 1.97, "least_direct_gap_with_spin_orbit_eV": 2.06, "dimensions_of_bonding": 2, "is_polar": false, "nearest_neighbours_Å": {"Zr–Br": 2.63, "Hg–Te": 2.71}, "neighbours": {"Hg1": "2 Te at 2.73 Å (180° apart)", "Hg2": "2 Te at 2.71 Å (180° apart) and 4 Br (2 at 3.14 and 2 at 3.27 Å)", "Zr": "6 Br (4 at 2.63 and 2 at 2.64 Å) [ZrBr₆ octahedron]", "Te": "3 Hg (2 at 2.71 and 1 at 2.73 Å)", "Br1": "1 Zr at 2.64 Å and 2 Hg at 3.14 Å", "Br2": "1 Zr at 2.63 Å and 1 Hg at 3.27 Å (Zr–Br–Hg 97°)"}, "shortest_distances_of_other_pairs_Å": {"Hg–Hg": 3.91}, "lowest_mixture_of_other_formulas": [{"formula": "Hg3Te2Br2", "space_group": "I2_13", "share_of_atoms": 0.583, "formation_energy_eV_per_atom": -0.41, "structure_is_from": "the Materials Project"}, {"formula": "ZrBr4", "space_group": "P2/c", "share_of_atoms": 0.417, "formation_energy_eV_per_atom": -1.582, "structure_is_by_analogy": true}], "energy_above_that_mixture_meV_per_atom": 34}, "notes_on_the_results": {"notes": ["Through its 2 Te, Hg1 shares corners with 4 Hg (Hg–Te–Hg 115°). Through its 2 Te and 4 Br, Hg2 shares edges with 2 Hg and 2 Zr, and corners with 2 Hg (Hg–Te–Hg 115°). Through its 6 Br, Zr shares edges with 4 Hg.", "The strongest bonds, judged by their lengths, form layers and separate ZrBr₆ groups, and the shortest contact between those is Hg–Br at 3.14 Å.", "The formation energy is relative to solid Hg, ω-Zr (lower in r²SCAN+rVV10 than its usual form), trigonal Te and solid Br₂.", "No moments survive from a start with parallel spins.", "The band gap is indirect, from the zone-boundary point k = (1, 0, 0) to Γ. The least direct gap lies at Γ. Here k is in the reciprocal axes of the conventional cell."]}, "run_times": {"relaxation_and_ground_state": ["The learned potential PET-MAD, first guess at the structure, which DFT may not use (12 atoms): 10 s on 4 vCPUs (AMD EPYC).", "r²SCAN+rVV10 single point, 2 runs (12 atoms): 10 s (16 k-points) and 35 s (30 k-points, spin-polarised) on 4 vCPUs (Intel Xeon).", "r²SCAN+rVV10 relaxation, 2 runs (12 atoms): 7 s (120 k-points, 2 steps) and 16 s (30 k-points, 7 steps) on 16 vCPUs (Intel Xeon).", "r²SCAN+rVV10 single point with band energies, 2 runs (12 atoms, 30 k-points): 15 s (bands at 42 k-points) and 20 s (bands at 78 k-points) on 16 vCPUs (Intel Xeon).", "r²SCAN+rVV10 single point with band energies (12 atoms, 30 k-points, bands at 15 k-points): 34 s on 4 vCPUs (Intel Xeon).", "r²SCAN+rVV10+SOC single point with band energies (12 atoms, 16 k-points, bands at 12 k-points): 20 s on 16 vCPUs (Intel Xeon).", "Together these used 27 vCPU-minutes."]}}